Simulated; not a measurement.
{"formula": "Li3NiCoMnO6", "space_group": "C2", "property": "the electronic and static permittivities, Born charges and optical vibrations at Γ", "method": {"name": "the dielectric response, starting from the crystal as relaxed in HSEsol", "program": "our DFT code", "run_in": "HSEsol", "as_run": ["Our DFT code calculated the response to a field and the vibrations at Γ by perturbation theory in HSEsol, for the relaxed crystal, in its magnetic order. The force constants come from a coarser k-mesh than usual, on which soft polar vibrations come out too soft."], "by_quantity": ["birefringence: HSEsol, of the electrons alone, at long wavelengths; in size", "refractive index: HSEsol, of the electrons alone, at long wavelengths"], "in_general": "Perturbation theory gives the electronic permittivity and, except in most magnets, the Born charges. Where it can't take the ground state's functional, another stands in. Harmonic vibrations give the ions' part. Against measurements, r²SCAN's electronic permittivity was typically 5% off (HSE06's 2%), at worst 31% high or 66% low, and the top frequency 3%. Across 120 crystals, r²SCAN's static permittivity was typically 4% off below 20, and 21% above. Our DFT code gives the electrons' response and force constants. A repeat uses VASP. Our own scripts take slopes where runs give only forces or Berry phases, impose symmetry and sum rules, find the modes, and apply Gonze and Lee's formulas.", "caveats": ["The real crystal has Ni, Co and Mn mixed on one site. This is an ordered model of it."]}, "caution": "Some of these results are doubtful; see the notes after them.", "values": {"electronic_permittivity": 4.82, "static_permittivity": 14.9, "refractive_index": 2.194, "birefringence": 0.452, "lowest_optical_vibration_at_Γ_in_cm⁻¹": 195, "highest_vibration_at_Γ_without_the_longitudinal_shift_in_cm⁻¹": 646, "highest_vibration_at_Γ_with_the_longitudinal_shift_in_cm⁻¹": 730}, "structure": {"cell": {"a": 4.901, "b": 8.465, "c": 4.961, "beta": 109.36}, "sites": [["Li", "2a", 0, 0, 0], ["Li", "2a", 0, 0.3317, 0], ["Li", "2a", 0, 0.67, 0], ["Ni", "2b", 0, 0.1666, 0.5], ["Co", "2b", 0, 0.8331, 0.5], ["Mn", "2b", 0, 0.4993, 0.5], ["O", "4c", 0.2212, 0.6648, 0.7242], ["O", "4c", 0.2472, 0.4903, 0.2793], ["O", "4c", 0.2501, 0.3439, 0.7227]], "relaxed_in": "HSEsol", "starting_structure": "a calculated one from the Materials Project"}, "notes_on_the_results": {"notes": ["Our DFT code calculated the response to a field and the vibrations at Γ by perturbation theory in HSEsol, for the relaxed crystal, in its magnetic order. The force constants come from a coarser k-mesh than usual, on which soft polar vibrations come out too soft.", "Electronic permittivity ε∞, with the ions held: 5.42 along b, and from 3.56 to 5.47 in the plane of a and c, with a mean of 4.82. Well below the gap and above the vibrations, the mean gives a refractive index of 2.194, and the birefringence is 0.452.", "Born charges in e, as means over directions, with their range over an element's sites: Li +1.28 to +1.29, Ni +1.83, Co +2.26, Mn +3.97, O −2.01 to −1.97.", "Static permittivity, with the ions free and the cell held: 16.1 along b, and from 10.7 to 17.9 in the plane of a and c, with a mean of 14.9. Of the 10.1 that the ions add to the mean, 1.72 comes from the vibration at 214 cm⁻¹ (kinetic energy 77% Li and 11% Ni), 1.57 from that at 234 cm⁻¹ (92% Li) and 0.86 from that at 195 cm⁻¹ (53% Ni, 20% Li and 12% O). The polar vibrations' mean frequency, weighted by what each adds and taken over inverse squares, is 288 cm⁻¹.", "Optical vibrations at Γ, without the longitudinal shift, run from 195 to 646 cm⁻¹, and number 33. The lowest one's kinetic energy is 53% Ni, 20% Li and 12% O, and the highest one's 100% O. With the field that a long polar wave brings, the highest frequency in any direction is 730 cm⁻¹, and that vibration's kinetic energy is 64% O and 18% Mn."]}, "run_times": {"this_calculation": ["Our DFT code, HSEsol DFPT Γ-point phonons with their ground state (24 atoms, 18 k-points, spin-polarised): 2.0 h on 16 vCPUs (AMD EPYC).", "Our DFT code, HSEsol single point (24 atoms, 24 k-points, spin-polarised): 2.4 min on 16 vCPUs (AMD EPYC).", "Our DFT code, HSEsol DFPT permittivity and Born charges with their ground state (24 atoms, 24 k-points, spin-polarised): 13 min on 16 vCPUs (AMD EPYC).", "Together these used 37 vCPU-hours."]}}